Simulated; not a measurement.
{"formula": "Ba2LaReO6", "space_group": "Fm-3m", "property": "vacancy", "of": {"defect": "Re vacancy", "charge": 0}, "method": {"name": "r²SCAN supercell, relaxed in a fixed cell", "program": "dft", "known_error": "In 25 pure metals the vacancy's energy was 0.3 eV from the measured one on average and up to 1.1 eV off; no alloy or metallic compound was checked, and of magnetic compounds only two oxides, whose O vacancies were 0.3 and 0.9 eV too high."}, "notes": ["The values leave out spin–orbit coupling.", "The remaining notes are on the crystal's structure and ground state.", "A real form can lie above another if it is made at high pressure or temperature. DFT can also misrank two forms, as r²SCAN puts rutile above anatase, and hcp Co above bcc.", "Without a U, r²SCAN can turn an insulating oxide or halide with moments into a metal.", "The magnetic orders were compared without spin–orbit coupling, which is strong on Re, and can change which is lowest.", "r²SCAN can give a metal moments that are too large, or that the real one lacks, and can choose the wrong order."], "caution": "The crystal's structure or ground state is in some doubt; see the notes after the results.", "structure": {"cell": {"a": 8.617}, "sites": [["Ba", "8c", 0.25, 0.25, 0.25], ["La", "4a", 0, 0, 0], ["Re", "4b", 0.5, 0.5, 0.5], ["O", "24e", 0.2727, 0, 0]], "relaxed_in": "r²SCAN", "starting_structure": "a calculated one from the Materials Project"}, "values": {"formation_energy_with_its_atom_put_in_its_element_eV": null, "element_as": null, "change_of_net_moment_muB": null}, "ground_state": {"method": "r²SCAN", "program": "dft", "energy_above_hull_meV_per_atom": 41, "magnetic_order": "ferromagnetic", "kind_of_order_is_decided_in_this_method": false}, "notes_on_the_results": {"notes": ["Its energy isn't settled. Of the 15 atoms over 6.1 Å away, it moves 2 by more than the 0.5 Å that is allowed. The largest such move is O's 0.85 Å, so the supercell may be too small for it, or the crystal unstable. The crystal itself has a lower form, into which the defect lets it relax. With the atom put back, the supercell of 60 atoms relaxes to 6 meV per atom under the crystal, or 0.38 eV in all. There O has moved furthest, by 0.37 Å, and to within 0.1 Å the space group is C2/m. In a metal, so small a gain may come from the sampling of k-points. It changes the moments of atoms over 6.1 Å away by up to 0.5 μB, so the supercell has left the crystal's magnetic state. In a supercell of 60 atoms that repeats every 10.6 Å, the calculation gave 4.29 eV for the vacancy, against hcp Re (space group P6_3/mmc). The vacancy is set against the supercell relaxed without it, which lies 0.38 eV under the undistorted crystal. The cell's net moment changed by −7.00 μB. A lone vacancy's energy in this crystal may be very different, so nothing here counts as a value. A learned potential (PET-OMat) finds the crystal itself ready to distort, as DFT does, so DFT started from the undistorted crystal. Other minima weren't looked for, and one may be lower.", "The remaining notes are on the crystal's structure and ground state.", "Another structure of this formula, one built by analogy with a form of Ba₂ErReO₆, in space group C2/m, lies 11 meV per atom below the crystal.", "The magnetic order is undecided, since the lowest states are too close to rank with confidence.", "The Re ions lie on a symmetry axis and, by a rough count from the net moment, may have their d level partly filled. Uniform strains that split it led to no clearly lower state, but no run started from a Jahn–Teller distortion that alternates from ion to ion. So r²SCAN could have missed a gap that needs such a distortion, or an order of the orbitals or charges."]}, "run_times": {"this_property": ["The learned potential PET-OMat, relaxations of a supercell with a vacancy (59 atoms, 1 defect position): 50 s on 16 vCPUs (Intel Xeon).", "r²SCAN relaxation in a fixed cell, 3 runs (3×3×3 k-mesh, spin-polarised): from 2.1 min (60 atoms, 8 steps) to 4.9 min (59 atoms, 15 steps) on 16 vCPUs (Intel Xeon), summing to 12 min.", "r²SCAN single point, 2 runs (10 atoms, spin-polarised): 23 s (162 k-points) and 1.9 min (1,080 k-points) on 4 vCPUs (Intel Xeon).", "r²SCAN single point, 2 runs (180 k-points, spin-polarised): 3.9 min (59 atoms) and 6.8 min (60 atoms) on 16 vCPUs (Intel Xeon).", "Together these used 6.4 vCPU-hours.", "Its runs, timed or not, include those on the perfect crystal, but not any shared ones behind its element's energy."]}}